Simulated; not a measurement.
{"material": "amorphous Y₀.₇Zr₀.₃O₁.₆₅ on GaN", "family": "amorphous insulators on GaN and silicon carbide", "design": {"channel": "GaN", "host": "Y", "guest": "Zr", "share": 0.3, "nitrogen": 0}, "what": "one cell of amorphous Y₀.₇Zr₀.₃O₁.₆₅", "formula": "Y26Zr11O61", "method": "Quenched from the melt with the learned potential PET-MAD, which also gave the vibrations, and relaxed with its cell in r²SCAN (our DFT code). The gap with vibrations is from one snapshot, so its difference from the gap at rest is noisy. A gap is at Γ. It passes over one filled level for every 20 anions, and up to as many empty ones that are spread over fewer than ten atoms. The optical permittivity is from r²SCAN in VASP.", "check_against_measurements": {"summary": "Barriers for holes were compared with 18 photoemission values from three groups, mostly of simple oxides on GaN. A change of insulator within one group's values was 0.63 eV off, against 1.03 eV for predicting no change, but among the metal oxides alone it was hardly better than predicting no change. Barriers for electrons failed the same check (1.6 eV off, no better than no change), and oxynitrides, the interface's own dipole and the other properties are unchecked.", "properties": {"barrier for holes": {"bar": "missed, with an error in a change of 0.63 eV, where 0.5 was allowed and predicting no change gives 1.03", "least_change_taken_as_resolved": "0.65 eV"}}, "failed": {"barrier for electrons": "an error in a change of 1.63 eV, against a bar of 0.50 and 1.60 for predicting no change"}}, "known_limit": "Against 12 measured cases on GaN and SiC, ten of this method's conduction edges were within about 0.8 eV, as often high as low. MgO's was about 3 eV too low, and that of an oxide of Al and Ti 1.5 eV too high. So a change in the barrier for electrons between insulators was no better than predicting none.", "caveats": ["By our own rule, a cell is partly crystallised if its cations' strongest Bragg peak is over half a perfect crystal's. Glassy ones have 0.15 to 0.4 of it, and some lie between.", "The hybrid's gaps of these glasses can miss those of real films by about 2 eV either way. Silica's is 9.9 eV against a measured 8.9 (Afanas'ev and Stesmans, 2000), and MgO's barriers on GaN are 2.3 eV for holes and 0.1 for electrons, against a measured 1.2 and 2.8 (Supardan and colleagues, 2019)."], "quench_ps": 14.1, "partly_crystallised": false, "density_g_cm3": 5.065, "optical_permittivity_zz": 3.986, "gap_ev": {"r2scan": 4.401, "hse06": 5.45, "dielectric_dependent_pbe0": 6.216, "dielectric_dependent_pbe0_with_vibrations": 5.979}, "cations": {"Y": {"anions_around": 6.423, "median_bond_angstrom": 2.296}, "Zr": {"anions_around": 6.091, "median_bond_angstrom": 2.111}}, "largest_force_left_ev_angstrom": 0.053, "structure_from_learned_potential": {"lattice_angstrom": [[11.226, 0.0, 0.0], [0.0, 11.226, 0.0], [0.0, 0.0, 11.226]], "sites_fractional": [["O", 0.2812, 0.3876, 0.0309], ["O", 0.0084, 0.0503, 0.2918], ["O", 0.9611, 0.3293, 0.5888], ["O", 0.7831, 0.5816, 0.2228], ["Y", 0.1133, 0.4501, 0.5226], ["Zr", 0.6468, 0.9443, 0.0859], ["O", 0.2691, 0.9132, 0.0311], ["Y", 0.3709, 0.9853, 0.6097], ["Y", 0.1054, 0.6278, 0.2805], ["O", 0.3935, 0.1187, 0.446], ["O", 0.7538, 0.858, 0.2477], ["Y", 0.0531, 0.1632, 0.6315], ["O", 0.705, 0.3092, 0.2526], ["O", 0.4754, 0.2136, 0.1607], ["O", 0.9979, 0.8028, 0.2572], ["Y", 0.5998, 0.6164, 0.158], ["Zr", 0.7547, 0.101, 0.5691], ["O", 0.499, 0.9066, 0.7563], ["Y", 0.9022, 0.909, 0.3946], ["Zr", 0.8632, 0.7401, 0.1386], ["O", 0.7481, 0.2021, 0.7261], ["O", 0.7393, 0.4981, 0.5261], ["Y", 0.3947, 0.2894, 0.8604], ["O", 0.3015, 0.5452, 0.5615], ["Zr", 0.3513, 0.5539, 0.0181], ["Y", 0.3276, 0.3483, 0.2281], ["Zr", 0.368, 0.5421, 0.7266], ["O", 0.4592, 0.7064, 0.0304], ["Y", 0.8229, 0.439, 0.3565], ["O", 0.4329, 0.1536, 0.7059], ["O", 0.0041, 0.1166, 0.0494], ["O", 0.9475, 0.3602, 0.2203], ["O", 0.0414, 0.7586, 0.8377], ["Y", 0.873, 0.6465, 0.5736], ["Y", 0.3861, 0.5712, 0.3901], ["Y", 0.3722, 0.8294, 0.8836], ["Zr", 0.3543, 0.0703, 0.0989], ["O", 0.2684, 0.7136, 0.3361], ["Y", 0.355, 0.8015, 0.1951], ["O", 0.2629, 0.6216, 0.8604], ["O", 0.8581, 0.6375, 0.9541], ["Zr", 0.6064, 0.8598, 0.3709], ["Y", 0.1992, 0.0983, 0.3769], ["Y", 0.0831, 0.952, 0.1344], ["Y", 0.5646, 0.1857, 0.3431], ["O", 0.5699, 0.2332, 0.9203], ["O", 0.6708, 0.2511, 0.5021], ["O", 0.2639, 0.9706, 0.2434], ["O", 0.0191, 0.5551, 0.6709], ["O", 0.446, 0.3593, 0.3887], ["O", 0.722, 0.7823, 0.4914], ["O", 0.706, 0.1034, 0.1435], ["O", 0.2228, 0.1894, 0.1844], ["O", 0.1747, 0.0159, 0.5599], ["O", 0.1842, 0.2602, 0.5045], ["Y", 0.8702, 0.4638, 0.0667], ["Y", 0.0907, 0.8667, 0.6765], ["O", 0.9763, 0.5524, 0.4189], ["O", 0.6627, 0.4653, 0.0385], ["Zr", 0.6769, 0.3738, 0.6373], ["O", 0.5125, 0.9398, 0.2207], ["O", 0.2732, 0.8596, 0.7246], ["O", 0.288, 0.154, 0.9547], ["O", 0.4938, 0.8583, 0.5152], ["Zr", 0.08, 0.6306, 0.9505], ["O", 0.4281, 0.5175, 0.1839], ["O", 0.5086, 0.4116, 0.6603], ["O", 0.7384, 0.9872, 0.9234], ["O", 0.9795, 0.8012, 0.5324], ["O", 0.5112, 0.6666, 0.7357], ["O", 0.6925, 0.7649, 0.0441], ["O", 0.6966, 0.9666, 0.6688], ["O", 0.7573, 0.4548, 0.7787], ["O", 0.9343, 0.8682, 0.0376], ["O", 0.216, 0.4721, 0.337], ["O", 0.5195, 0.7085, 0.3086], ["Y", 0.8854, 0.1812, 0.1962], ["Y", 0.3742, 0.2881, 0.5597], ["O", 0.9985, 0.6117, 0.1189], ["O", 0.9169, 0.0711, 0.5198], ["O", 0.7503, 0.7182, 0.7355], ["O", 0.9639, 0.9899, 0.7668], ["Y", 0.5902, 0.0676, 0.8154], ["O", 0.2818, 0.378, 0.7298], ["Y", 0.8579, 0.83, 0.8615], ["Y", 0.8842, 0.1227, 0.8886], ["Zr", 0.6426, 0.2818, 0.0735], ["Y", 0.948, 0.4099, 0.7673], ["O", 0.2136, 0.6613, 0.0857], ["O", 0.6799, 0.0293, 0.4142], ["O", 0.0328, 0.235, 0.819], ["O", 0.461, 0.4844, 0.8872], ["Y", 0.1293, 0.2638, 0.9991], ["O", 0.8185, 0.2742, 0.0154], ["O", 0.4976, 0.99, 0.9888], ["Zr", 0.6094, 0.8041, 0.6497], ["Y", 0.6555, 0.5893, 0.8681], ["O", 0.0378, 0.4519, 0.9426]]}, "structure_after_r2scan": {"lattice_angstrom": [[11.005, 0.092, 0.043], [0.092, 11.318, 0.093], [0.043, 0.093, 11.295]], "sites_fractional": [["O", 0.2829, 0.389, 0.0333], ["O", 0.0096, 0.0494, 0.2902], ["O", 0.9591, 0.3299, 0.593], ["O", 0.7769, 0.5837, 0.2186], ["Y", 0.1156, 0.4472, 0.5135], ["Zr", 0.6482, 0.9513, 0.0936], ["O", 0.269, 0.9179, 0.0333], ["Y", 0.3689, 0.9905, 0.6127], ["Y", 0.1049, 0.6313, 0.2795], ["O", 0.398, 0.121, 0.4468], ["O", 0.7546, 0.8625, 0.2481], ["Y", 0.0551, 0.166, 0.6352], ["O", 0.7078, 0.3106, 0.2545], ["O", 0.4768, 0.2143, 0.1636], ["O", 0.9944, 0.8052, 0.2551], ["Y", 0.5946, 0.6183, 0.1457], ["Zr", 0.7558, 0.0885, 0.5774], ["O", 0.4977, 0.9067, 0.7592], ["Y", 0.8996, 0.9161, 0.3905], ["Zr", 0.8606, 0.7385, 0.1424], ["O", 0.7492, 0.1905, 0.7293], ["O", 0.743, 0.4902, 0.5243], ["Y", 0.3963, 0.2928, 0.8609], ["O", 0.3087, 0.534, 0.5568], ["Zr", 0.3384, 0.5583, 0.0167], ["Y", 0.3305, 0.3502, 0.2291], ["Zr", 0.3572, 0.5438, 0.7272], ["O", 0.4557, 0.7051, 0.0242], ["Y", 0.8224, 0.4431, 0.351], ["O", 0.4339, 0.1536, 0.7093], ["O", 0.0058, 0.1106, 0.0493], ["O", 0.9534, 0.3598, 0.2175], ["O", 0.0178, 0.747, 0.8094], ["Y", 0.8744, 0.6447, 0.5704], ["Y", 0.391, 0.5691, 0.386], ["Y", 0.3663, 0.8319, 0.8845], ["Zr", 0.3543, 0.0737, 0.1031], ["O", 0.2693, 0.7145, 0.3358], ["Y", 0.3544, 0.8035, 0.1946], ["O", 0.2533, 0.6299, 0.8597], ["O", 0.8512, 0.6342, 0.9538], ["Zr", 0.6036, 0.8554, 0.3731], ["Y", 0.1987, 0.1004, 0.3768], ["Y", 0.0843, 0.9469, 0.1319], ["Y", 0.5713, 0.1792, 0.3438], ["O", 0.5733, 0.2314, 0.9244], ["O", 0.6616, 0.2364, 0.5118], ["O", 0.262, 0.9729, 0.243], ["O", 0.0313, 0.5541, 0.6545], ["O", 0.4513, 0.362, 0.3871], ["O", 0.7138, 0.7703, 0.4928], ["O", 0.7061, 0.1066, 0.1552], ["O", 0.2232, 0.1944, 0.1884], ["O", 0.1739, 0.0181, 0.5569], ["O", 0.1894, 0.2604, 0.5063], ["Y", 0.8705, 0.4648, 0.0637], ["Y", 0.0824, 0.8704, 0.67], ["O", 0.9734, 0.5542, 0.4132], ["O", 0.6586, 0.4639, 0.0351], ["Zr", 0.6898, 0.3632, 0.6371], ["O", 0.5099, 0.9439, 0.2257], ["O", 0.2653, 0.8687, 0.7291], ["O", 0.2887, 0.1594, 0.9595], ["O", 0.4893, 0.8625, 0.516], ["Zr", 0.0627, 0.6512, 0.9536], ["O", 0.423, 0.5225, 0.1806], ["O", 0.5199, 0.4069, 0.672], ["O", 0.7461, 0.9933, 0.935], ["O", 0.9728, 0.8033, 0.5269], ["O", 0.5023, 0.6645, 0.7282], ["O", 0.6968, 0.7783, 0.0467], ["O", 0.7072, 0.9513, 0.6819], ["O", 0.7701, 0.4437, 0.7782], ["O", 0.9678, 0.8293, 0.0216], ["O", 0.2168, 0.4747, 0.3344], ["O", 0.522, 0.7091, 0.3023], ["Y", 0.8889, 0.1837, 0.1977], ["Y", 0.3842, 0.2913, 0.5599], ["O", 0.9924, 0.607, 0.1256], ["O", 0.9204, 0.0747, 0.5199], ["O", 0.745, 0.7081, 0.736], ["O", 0.9652, 0.9988, 0.7644], ["Y", 0.59, 0.0651, 0.8209], ["O", 0.2786, 0.3801, 0.7316], ["Y", 0.8432, 0.8282, 0.8598], ["Y", 0.8866, 0.1285, 0.8876], ["Zr", 0.6425, 0.2825, 0.0761], ["Y", 0.9678, 0.4191, 0.7676], ["O", 0.2074, 0.6735, 0.086], ["O", 0.6889, 0.0187, 0.4199], ["O", 0.0391, 0.241, 0.8239], ["O", 0.4526, 0.488, 0.8852], ["Y", 0.1283, 0.2677, 0.0065], ["O", 0.8222, 0.2744, 0.0198], ["O", 0.4989, 0.994, 0.9927], ["Zr", 0.6048, 0.7996, 0.6506], ["Y", 0.6487, 0.5705, 0.8535], ["O", 0.0426, 0.466, 0.9449]]}, "run_times": ["r²SCAN and HSE06 on the channel's crystal in our DFT code (4 atoms): 11 s on 16 vCPUs (Intel Xeon).", "melt, quench and vibrations of the glass with PET-MAD, 6 runs (98 atoms): 1,967 to 2,085 s each on 4 vCPUs (AMD EPYC).", "r²SCAN relaxation of the glass in our DFT code, 6 runs (98 atoms): 103 to 769 s each on 16 vCPUs (AMD EPYC, Intel Xeon).", "levels of the glass in our DFT code, once with HSE06 and twice with dielectric-dependent PBE0, 6 runs (98 atoms): 238 to 758 s each on 16 vCPUs (AMD EPYC, Intel Xeon).", "melt and quench of the insulator on the channel with PET-MAD, 10 runs (283 atoms): 1,321 to 1,735 s each on 16 vCPUs (AMD EPYC).", "r²SCAN relaxation of the stack in our DFT code, 10 runs (373 atoms): 359 to 1,157 s each on 16 vCPUs (AMD EPYC, Intel Xeon)."]}